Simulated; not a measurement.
{"formula": "LaCuS2", "space_group": "P2_1/c", "property": "doping limits", "method": {"name": "r²SCAN supercells of the charged native defects, at one k-point, corrected for their size, and set against HSE06's band edges", "program": "VASP 6.6.1, with our DFT code for the band edges and the permittivity, and pydefect 0.10.1 for the correction", "known_error": "Where two crystals' limits differed by 0.75 eV or more, the one with the lower value had reached the higher measured carrier density in 26 of 26 p-type pairs, mostly against three oxides, and 36 of 47 n-type ones, and in wide gaps the limits can be too hopeful by 0.7 eV or more."}, "notes": ["The limits are from vacancies of La, Cu and S; interstitial La, Cu and S; the antisites S on La, S on Cu, La on S, La on Cu, Cu on S and Cu on La. Net charges are in brackets, with any spin. With its electrons paired, each is taken at its usual charges, or, if it has none, at growing charges of both signs, up to one that is too great for it, and beyond 4 only as far as its ions' full charges lead. Unpaired electrons are tried where one of those states has a level for them. A listed state needn't be the defect's stable one anywhere in the gap, and at a high charge may include carriers that the host traps beside it. The supercell has 48 atoms, and its images lie 9.9 Å apart. There, at one mean-value k-point, away from Γ, VASP relaxed 89 defect structures with PBEsol, and then, with r²SCAN, each defect's best at each charge that it held. A relaxation stops, often at its first step in the second functional, once it is predicted to gain under 4 meV more in the first or 8 meV in the second, and that gain is counted. One that runs out of steps may have up to 50 meV left. The size correction (after Kumagai and Oba) uses a static permittivity of 16.2 to 20.0 by axis.", "A limit is the Fermi level at which the first of these native defects costs nothing, and says nothing of whether a dopant dissolves or is shallow.", "The remaining notes are on the crystal's structure and ground state.", "A real form can lie above another if it is made at high pressure or temperature. DFT can also misrank two forms, as r²SCAN puts rutile above anatase, and hcp Co above bcc.", "r²SCAN puts Cu's and Ag's filled d levels too high, so such a compound's gap is typically 0.6 to 1.1 eV too narrow, and can close."], "caution": "The crystal's structure or ground state is in some doubt; see the notes after the results.", "values": {"host_band_gap_eV": 2.19, "p_type_limit_above_valence_band_eV": 0.03, "n_type_limit_below_conduction_band_eV": 1.08, "growth_for_these_limits": "the best for each doping"}, "structure": {"cell": {"a": 6.618, "b": 7.311, "c": 6.929, "beta": 98.05}, "sites": [["La", "4e", 0.1898, 0.0534, 0.301], ["Cu", "4e", 0.4258, 0.6608, 0.4496], ["S", "4e", 0.092, 0.7261, 0.4984], ["S", "4e", 0.4156, 0.1173, 0.725]], "relaxed_in": "r²SCAN", "starting_structure": "a measured one from the Crystallography Open Database"}, "ground_state": {"method": "r²SCAN", "program": "our DFT code", "energy_above_hull_meV_per_atom": 12, "magnetic_order": "none"}, "notes_on_the_results": {"notes": ["Aligned by the mean electrostatic potential, HSE06's valence-band top lies 0.55 eV below r²SCAN's, and its conduction-band bottom 0.10 eV above r²SCAN's, whose gap is 1.55 eV with the supercell's settings. The chemical potentials are bounded by the crystal's competing phases, calculated in our DFT code with r²SCAN at 0 K. Any lower form of its own formula is ignored.", "p-type limit: 0.03 eV, counted from the valence-band top into the gap. With the Fermi level there, interstitial Cu (+) costs nothing. By HSE06's edges that is too near the edge to tell whether p-type doping is hindered. This is in the growth that favours p-type doping most, with chemical potentials, counted from the elements at 0 K, of −5.92 eV for La, −0.28 eV for Cu and −0.29 eV for S, in equilibrium with solid La₂CuS₄ from the Materials Project and solid CuS from the Materials Project.", "In that growth, with the Fermi level at the valence-band top, the formation energies, in the order in which the donors would pin it, are −0.03 eV for interstitial Cu (+), 1.17 eV for Cu on S (3+), 1.16 eV for the S vacancy (2+), 3.89 eV for La on S (5+), 2.40 eV for interstitial La (3+), 2.10 eV for La on Cu (2+), 2.16 eV for Cu on S (2+, spin 1/2), 4.33 eV for La on S (4+, spin 1/2), 1.49 eV for S on Cu (+), 4.69 eV for La on S (3+), 3.74 eV for S on La (2+, spin 1/2), 3.92 eV for interstitial La (2+, spin 1/2), 2.38 eV for the S vacancy (+, spin 1/2), 2.79 eV for Cu on S (+), 6.02 eV for La on S (2+, spin 1/2), 3.42 eV for S on La (+), 3.73 eV for La on Cu (+, spin 1/2) and 8.56 eV for La on S (+). Where a defect costs more at a greater charge, by these energies it never takes that charge with the Fermi level in the gap. For a lower form of interstitial La (3+) there is only a rough estimate from PBEsol, by which it would pin the Fermi level later. Interstitial Cu (+) has 3 S at 2.22 to 2.33 Å and 1 Cu at 2.51 Å, and one Cu atom has moved 1.2 Å away from it.", "n-type limit: 1.08 eV, counted from the conduction-band bottom into the gap. With the Fermi level there, the Cu vacancy (−) costs nothing. This is in the growth that favours n-type doping most, with chemical potentials, counted from the elements at 0 K, of −4.84 eV for La, 0.00 eV for Cu and −0.97 eV for S, in equilibrium with elemental Cu and solid La₂S₃ from the Materials Project.", "In that growth, with the Fermi level at the conduction-band bottom, the formation energies, in the order in which the acceptors would pin it, are −1.08 eV for the Cu vacancy (−), −1.24 eV for the La vacancy (3−), −0.51 eV for Cu on La (2−), 0.75 eV for S on La (3−), 0.68 eV for the La vacancy (2−, spin 1/2), 0.89 eV for interstitial S (2−), 2.26 eV for the S vacancy (2−), 2.47 eV for S on La (2−, spin 1/2), 1.47 eV for Cu on La (−, spin 1/2), 1.50 eV for interstitial S (−, spin 1/2), 2.10 eV for Cu on S (−), 2.46 eV for the S vacancy (−, spin 1/2), 2.81 eV for S on La (−), 10.05 eV for La on S (3−), 10.05 eV for La on S (2−, spin 1/2) and 8.34 eV for La on S (−). Where a defect costs more at a greater charge, by these energies it never takes that charge with the Fermi level in the gap. For S on La (5−) and a lower form of La on S (3−) there is only a rough estimate from PBEsol, by which each would pin the Fermi level later. Around the Cu vacancy (−), its 4 nearest S (at first 2.33 to 2.56 Å away) move about 0.1 Å outwards, and its nearest Cu (at first 2.61 Å away) moves by under 0.05 Å on average.", "S on La (3+), S on Cu (3+) and S on Cu (2+) are left out, since each doesn't hold that charge here, and takes electrons from the valence band or from distant atoms. La on S (4−), Cu on S (3−) and Cu on S (2−) are left out, since each doesn't hold that charge here, and gives electrons to the conduction band or to distant atoms. Whether a defect holds a charge was tested only in PBEsol or r²SCAN, so a state that is left out might be held with the Fermi level between r²SCAN's band edge and HSE06's. The p-type limit lies beyond r²SCAN's own band edge, so such a state could pin the Fermi level sooner. A hole or an electron in a wide orbital that is made of a band's own states is taken to move with that band's edge from r²SCAN to HSE06. The formation energies above include that change, which is 1.10 eV for S on La (+), 1.65 eV for S on La (2+, spin 1/2), 0.55 eV for the La vacancy (2−, spin 1/2), 0.55 eV for S on La (2−, spin 1/2), 0.20 eV for La on S (2−, spin 1/2) and 0.55 eV for Cu on La (−, spin 1/2).", "The remaining notes are on the crystal's structure and ground state.", "The crystal lies 12 meV per atom above another structure of this formula, one from our own calculations in space group Pnma."]}, "run_times": {"this_property": ["Our DFT code, r²SCAN single point (16 atoms, 36 k-points): 17 s on 4 vCPUs (AMD EPYC).", "Our DFT code, HSE06 single point (16 atoms, 36 k-points): 2.6 min on 16 vCPUs (AMD EPYC).", "Our DFT code, r²SCAN single point with band energies (16 atoms, 60 k-points, bands at 4 k-points): 18 s on 4 vCPUs (AMD EPYC).", "Our DFT code, r²SCAN DFPT Γ-point phonons, permittivity and Born charges with their ground state (16 atoms, 48 k-points, 5×5×5 k-mesh for the density and further k-points of its own for the field's response): 2.1 min on 16 vCPUs (AMD EPYC).", "pydefect, finite-size charge corrections, 124 runs: 2 to 3 s each on 4 vCPUs, summing to 4.3 min.", "Its runs, timed or not, include those on the perfect crystal, and any on an element, but not those behind its hull of competing phases."]}}